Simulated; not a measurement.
{"formula": "PuTcF7", "space_group": "P2_1", "property": "relaxed structure and formation energy", "method": {"name": "r²SCAN", "program": "dft", "known_error": "On compounds of Pa to Cm in our tests, with or without rVV10, it missed over 50 measured formation enthalpies by 0.07 to 0.08 eV per atom and 147 volumes by 2.2% on average."}, "notes": ["The values with spin–orbit coupling rest on a further run, with no atom moved and the spins started along c. All the others leave it out. With Pa to Cm we haven't tested the coupling's effect on the formation energy against measurement, and it can differ much between functionals and between programs.", "The hull is built from a list of measured and predicted phases of these elements, in the same method. Most of those were relaxed by a learned potential and then loosely by DFT, which in a few left the potential's cell as it was.", "In our tests the cohesive energies of 22 transition metals missed by 0.4 eV per atom on average, and a compound carries its elements' errors in proportion.", "In our tests the cohesive energies of Th to Cm missed by up to 1 eV per atom.", "The density takes Tc's mass number as 98.", "The density takes Pu's mass number as 244.", "A label such as F1 counts that element's sites, in the structure's order.", "Our list of phases has no other structure of this formula, so none was compared.", "A partly filled 5f shell has several states in r²SCAN, and a calculation can end in one that is up to 0.1 eV per atom above the lowest, with another gap and another ranking of the magnetic orders.", "The moments on plutonium are the spins alone, without the orbital moment, which opposes the spin and is usually as large or larger. The real moments on plutonium, and their order, may be quite different, or they may vanish. With five 5f electrons plutonium's real moment is about 1 μB at most, and with six it is zero, so a larger spin here doesn't mean a larger real moment.", "Its two gaps alone don't show whether spin–orbit coupling has inverted the bands.", "With spin–orbit coupling a gap in r²SCAN is usually too narrow, unless the bands are inverted, so it needn't be nearer the real one than the gap without.", "r²SCAN can choose the wrong magnetic order, or give one to a crystal that really has none."], "values": {"formation_energy_eV_per_atom": -3.216, "energy_above_hull_meV_per_atom": 0, "cohesive_energy_eV_per_atom": 4.96, "band_gap_eV": 0.53, "gap_is_direct": true, "least_direct_gap_eV": 0.53, "density_g_per_cm3": 5.6, "volume_Å3_per_atom": 15.64, "magnetic_order": "ferrimagnetic", "kind_of_order_is_decided_in_this_method": true, "net_moment_μB_per_formula_unit": 2.0, "formation_energy_with_spin_orbit_eV_per_atom": -3.204, "band_gap_with_spin_orbit_eV": 0.31, "dimensions_of_bonding": 3, "is_polar": true, "nearest_neighbours_Å": {"Tc–F": 1.93, "Pu–F": 2.27}, "neighbours": {"Pu": "8 F at 2.27 to 2.43 Å", "Tc": "6 F (1 at 1.93, 2 at 1.94 and 3 at 1.95 Å) [TcF₆ octahedron]", "F1": "2 Pu at 2.27 and 2.29 Å (150° apart)", "F2, F3, F4, F5, F6 and F7": "1 Tc at 1.93 to 1.95 Å and 1 Pu at 2.36 to 2.43 Å"}, "lowest_mixture_of_other_formulas": [{"formula": "TcF4", "space_group": "Fdd2", "share_of_atoms": 0.556, "formation_energy_eV_per_atom": -2.376, "structure_is_from": "our own calculations"}, {"formula": "PuF3", "space_group": "P6_3cm", "share_of_atoms": 0.444, "formation_energy_eV_per_atom": -4.194, "structure_is_by_analogy": true}], "energy_above_that_mixture_meV_per_atom": -32}, "structure": {"cell": {"a": 6.1, "b": 5.65, "c": 8.32, "beta": 101.01}, "sites": [["Pu", "2a", 0.1705, 0, 0.1858], ["Tc", "2a", 0.3014, 0.0096, 0.7199], ["F", "2a", 0.0664, 0.6752, 0.0235], ["F", "2a", 0.0375, 0.8156, 0.7129], ["F", "2a", 0.1196, 0.2933, 0.7157], ["F", "2a", 0.2487, 1.0035, 0.4836], ["F", "2a", 0.3621, 0.0209, 0.9589], ["F", "2a", 0.4398, 0.7088, 0.2827], ["F", "2a", 0.5032, 0.2339, 0.2675]], "relaxed_in": "r²SCAN", "before_relaxation": {"source": "a guess, made by putting other elements into another crystal's structure, and relaxing or resizing it with learned potentials", "space_group": "P2_1", "cell": {"a": 6.093, "b": 5.736, "c": 8.246, "beta": 102.19}, "sites": [["Pu", "2a", 0.1623, 0, 0.193], ["Tc", "2a", 0.3086, 0.0061, 0.7254], ["F", "2a", 0.0505, 0.6867, 0.0233], ["F", "2a", 0.0622, 0.7821, 0.7074], ["F", "2a", 0.0964, 0.2663, 0.703], ["F", "2a", 0.2731, 0.9987, 0.4848], ["F", "2a", 0.358, 0.0138, 0.9664], ["F", "2a", 0.4511, 0.7331, 0.2646], ["F", "2a", 0.466, 0.258, 0.2567]]}}, "notes_on_the_results": {"notes": ["DFT reaches this structure both by itself and after a learned potential has taken the relaxation's first steps. No distortion of lower symmetry was looked for, except any that an order of spins or orbitals brings, so the crystal may be unstable against one.", "Through its 8 F, Pu shares corners with 2 Pu and 6 Tc. Through its 6 F, Tc shares corners with 6 Pu.", "The formation energy is relative to distorted δ-Pu (not its usual form, antiferromagnetic in r²SCAN, unlike the real metal), hcp Tc and F₂ molecules.", "Technetium and plutonium have no stable isotopes, so this crystal is radioactive.", "The band gap is direct, at Γ. Both edges of the gap belong to the majority spin. r²SCAN puts the filled 5f levels of plutonium too high and the empty ones too low, so the real gap may be much wider than r²SCAN's, as it was by 1.5 to 2 eV in our tests of three dioxides."]}, "run_times": {"relaxation_and_ground_state": ["The learned potential PET-OMat, first guess at the structure, which DFT may not use (18 atoms): 9 s on 4 vCPUs (Intel Xeon).", "r²SCAN single point, 11 runs (18 atoms): from 2.3 min (72 k-points, light settings) to 9.8 min (36 k-points, spin-polarised) on 4 vCPUs (Intel Xeon), summing to 70 min.", "r²SCAN single point, 76 runs (spin-polarised): from 49 s (18 atoms, 72 k-points, light settings) to 35 min (36 atoms, 168 k-points) on 16 vCPUs, summing to 5.6 h.", "r²SCAN single point, 2 runs (36 atoms, 72 k-points, spin-polarised): 15 to 16 min each on 32 vCPUs (Intel Xeon).", "r²SCAN relaxation, with its SCF unconverged, 4 runs (18 atoms, spin-polarised): from 97 s (60 k-points) to 11 min (336 k-points) on 16 vCPUs, summing to 19 min.", "r²SCAN relaxation, 7 runs (spin-polarised): from 5.4 min (18 atoms, 60 k-points, 6 steps) to 73 min (36 atoms, 168 k-points, 7 steps) on 16 vCPUs, summing to 2.8 h.", "r²SCAN relaxation (18 atoms, 336 k-points, spin-polarised, 7 steps): 29 min on 32 vCPUs (Intel Xeon).", "r²SCAN single point, with its SCF unconverged (18 atoms, 48 k-points, spin-polarised, light settings): 1.9 min on 16 vCPUs (AMD EPYC).", "r²SCAN single point with band energies, 3 runs (18 atoms, spin-polarised): from 4.2 min (144 k-points, bands at 5 k-points) to 6.8 min (144 k-points, bands at 160 k-points) on 16 vCPUs, summing to 15 min.", "r²SCAN+SOC single point with band energies, 2 runs (18 atoms, 48 k-points): 12 min (bands at 14 k-points) and 33 min (with a search for the band edges over many further k-points) on 16 vCPUs (Intel Xeon).", "Together these used 192 vCPU-hours."]}}